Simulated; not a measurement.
{"molecule": "RuMeF3", "what": "The cross section and rate for the ionisation of trifluoro(methyl)ruthenium by electrons, with its polarisability, in the gas", "formula": "CH3F3Ru", "ligands": {"Me": "methyl"}, "about": "Each species is calculated as one molecule in vacuum, in its lowest form found. Molecules are chosen to fill series, and some have never been made.", "series": ["The ions of MMeF3, in the gas", "The ions of RuF3X, in the gas", "The ions of RuMe₄₋ₙFₙ, in the gas", "The ions of RuMeFₙ, in the gas"], "method": {"structure": "The lowest form found of the neutral, a triplet, from starts that the learned potential OrbMol-v2 proposed. It was relaxed in ωB97X-D3(BJ), in PySCF.", "cross_section": "The binary-encounter-Bethe (BEB) model of Kim and Rudd (Phys. Rev. A 50, 3954), a formula with no fitted constant, on the binding and kinetic energies of Hartree–Fock orbitals from PySCF 2.15.1. Those are in def2-TZVP. The level with the largest share (98%) of the orbital that ωB97X-D3(BJ)'s ion lacks is moved to ωB97M-V's vertical ionisation energy, as is any that lies above that, and the others keep Hartree–Fock's energies, which are often too deep. The rates depend strongly on those levels, so they're rougher than the peak. It's the total over all the ions that a collision gives, but leaves out excitation followed by autoionisation. Orbitals of like energies are listed together. Atoms beyond Ne have that basis uncontracted, and SBKJC core potentials, after Huo and Kim (Chem. Phys. Lett. 319, 576). Ionisation from those cores is left out.", "on_G₀W₀'s_levels": "The same sum, on ωB97X-D3(BJ)'s orbitals in that basis, with their binding energies from PySCF's G₀W₀ (density-fitted, by analytic continuation), and with no level moved. Each estimates a band of the photoelectron spectrum, without spin–orbit coupling, though beyond about 20 eV a real band often breaks up into satellites. Levels that DFT puts deeper than 40 eV only keep DFT's energies, and are marked so. A level's make-up is Löwdin's, in the free atoms' orbitals. Each spin has levels of its own, which only roughly stand for the ion's multiplets.", "dipole_and_polarisability": "ωB97M-V without its VV10 term, in PySCF, with all electrons in x2c-TZVPPall and diffuse functions. The polarisability is the electronic part alone, from the dipole in small static fields."}, "checks_against_measurements": ["On 1 measured peak cross section of a transition metal's compound, BEB on Hartree–Fock's levels is off by 0.30 Å² (2.0%), but that is too few to judge. BEB on G₀W₀'s levels is off by 9.7%.", "The rates, and the cross sections away from the peak, aren't checked.", "On 23 measured first photoelectron bands of transition metals' compounds (mostly closed shells), G₀W₀ is off by a mean of 0.25 eV (2.6%) and at most 0.7 eV, which passes the limit of 5% that was set beforehand. Their deeper levels aren't checked.", "On 16 measured polarisabilities (of hydrides, halides, three metallocenes and OsO4), ωB97M-V is off by a mean of 0.31 Å³ (3.6%), which passes the limit of 6% that was set beforehand, as do its trends. It had no case like this one, so this counts as unchecked."], "doubts": ["Some of these results are doubtful; see the notes after them."], "vertical_ionisation_energy_eV": {"ωB97M-V": 10.31, "PBE0-D3(BJ)": 10.06, "r²SCAN-D4": 9.65, "B2GP-PLYP-D3(BJ)": 10.12, "CCSD(T)": 10.16}, "Hartree–Fock_orbitals_[binding_eV,kinetic_eV,electrons]": [[12.9, 78.7, 1, "moved to the ionisation energy"], [14.0, 69.8, 1], [14.2, 93.7, 1], [14.3, 75.8, 1], [14.5, 40.1, 1], [14.7, 87.9, 1], [15.8, 84.0, 1], [16.2, 63.3, 1], [16.4, 75.6, 3], [16.6, 51.0, 1], [16.7, 67.2, 2], [16.8, 78.2, 1], [17.4, 72.3, 2], [17.4, 80.0, 3], [17.8, 76.6, 1], [17.9, 45.9, 1], [18.3, 49.1, 1], [18.7, 58.5, 1], [19.1, 78.8, 1], [19.7, 77.9, 1], [20.1, 65.4, 1], [20.5, 71.3, 1], [26.4, 34.7, 1], [27.7, 36.5, 1], [41.4, 106.5, 5], [42.3, 104.9, 1], [61.6, 60.5, 3], [66.8, 60.4, 2], [68.0, 60.6, 1], [89.6, 37.6, 1], [94.2, 37.5, 1], [307.4, 435.9, 2], [714.5, 1013.4, 6]], "BEB_cross_section_Å²": {"12 eV": 0.0569, "15 eV": 0.213, "20 eV": 1.42, "30 eV": 4.4, "50 eV": 7.55, "70 eV": 8.8, "100 eV": 9.35, "200 eV": 8.46, "500 eV": 5.52, "1000 eV": 3.5}, "its_peak": {"eV": 108, "Å²": 9.37}, "BEB_rate_coefficient_for_Maxwellian_electrons_m³_per_s": {"kT = 2 eV": {"value": 4.6e-17, "with_the_methods'_highest_and_lowest_ionisation_energies": [4.6e-17, 6e-17]}, "kT = 3 eV": {"value": 5.6e-16, "with_the_methods'_highest_and_lowest_ionisation_energies": [5.6e-16, 6.3e-16]}, "kT = 5 eV": {"value": 5.6e-15, "with_the_methods'_highest_and_lowest_ionisation_energies": [5.6e-15, 5.8e-15]}, "kT = 10 eV": {"value": 4.2e-14, "with_the_methods'_highest_and_lowest_ionisation_energies": [4.2e-14, 4.2e-14]}}, "on_G₀W₀'s_levels": {"G₀W₀_levels_[binding_eV,kinetic_eV,electrons,make-up]": [[10.3, 79.2, 1, "72% Ru 4d, 22% F 2p"], [10.9, 94.1, 1, "53% Ru 4d, 44% F 2p"], [11.2, 80.7, 1, "66% Ru 4d, 27% F 2p"], [11.4, 88.7, 1, "57% Ru 4d, 38% F 2p"], [12.6, 47.0, 1, "51% C 2p, 28% Ru 4d"], [12.8, 51.8, 1, "42% C 2p, 31% Ru 4d"], [13.6, 87.1, 1, "99% F 2p"], [14.2, 79.6, 2, "93% F 2p"], [14.3, 68.7, 1, "67% F 2p"], [14.3, 89.3, 1, "99% F 2p"], [14.7, 68.1, 3, "67% F 2p"], [15.0, 80.4, 3, "90% F 2p"], [15.3, 64.8, 1, "60% F 2p, 22% C 2p"], [15.5, 79.3, 2, "73% F 2p, 20% Ru 4d"], [15.6, 72.1, 1, "76% F 2p, 24% Ru 4d"], [16.0, 42.0, 2, "38% C 2p, 24% F 2p"], [16.1, 44.4, 1, "34% C 2p, 25% Ru 4d"], [16.8, 57.3, 1, "38% Ru 4d, 36% F 2p"], [16.8, 70.2, 1, "54% F 2p, 45% Ru 4d"], [16.8, 79.9, 1, "72% F 2p, 23% Ru 4d"], [17.2, 80.0, 1, "70% F 2p, 25% Ru 4d"], [23.5, 36.1, 2, "54% C 2s, 39% H 1s"], [35.4, 108.1, 5, "94% F 2s"], [36.2, 106.1, 1, "89% F 2s"], [55.5, 60.5, 3, "98% Ru 4p", "DFT's"], [57.0, 60.6, 2, "99% Ru 4p", "DFT's"], [58.1, 60.5, 1, "98% Ru 4p", "DFT's"], [79.1, 37.6, 1, "97% Ru 4s", "DFT's"], [80.8, 37.6, 1, "97% Ru 4s", "DFT's"], [280.9, 435.5, 2, "99% C 1s", "DFT's"], [673.4, 1012.9, 6, "100% F 1s", "DFT's"]], "BEB_cross_section_Å²": {"12 eV": 0.122, "15 eV": 0.684, "20 eV": 2.92, "30 eV": 6.57, "50 eV": 10.1, "70 eV": 11.4, "100 eV": 11.8, "200 eV": 10.4, "500 eV": 6.62, "1000 eV": 4.16}, "its_peak": {"eV": 98, "Å²": 11.8}, "BEB_rate_coefficient_for_Maxwellian_electrons_m³_per_s": {"kT = 2 eV": 1.2e-16, "kT = 3 eV": 1.2e-15, "kT = 5 eV": 1e-14, "kT = 10 eV": 6.4e-14}, "agreement": "Its first level, at 10.28 eV, is within 1% of ωB97M-V's vertical ionisation energy without its spin–orbit shift. Its peak is 26% above that on Hartree–Fock's levels, and its rate at kT = 3 eV is 120% above theirs."}, "in_ωB97M-V": {"dipole_moment_D": 2.61, "mean_polarisability_Å³": 7.79}, "atoms_in_ωB97X-D3(BJ)_Å": "Ru 0.000 0.000 0.000; C 0.044 -1.412 -1.419; H -0.075 -2.370 -0.915; H -0.788 -1.207 -2.090; H 1.007 -1.339 -1.931; F -0.531 1.339 -1.155; F 1.031 -0.977 1.179; F -1.656 -0.433 0.678", "notes_on_the_results": {"doubts": ["The singlet of RuMeF3 lies too close to its triplet to be sure of its spin."]}, "run_times": ["ωB97X-D3(BJ) relaxations of a neutral species, with its vibrations, and its single points in four functionals and with spin–orbit coupling, and its ions at that structure, its Hartree–Fock orbitals and its dipole in small fields, in PySCF (8 atoms): 2,331 s on 4 vCPUs (Intel Xeon).", "ωB97X-D3(BJ) single points of a neutral and its cation, with the neutral's Hartree–Fock orbitals and G0W0 levels, in PySCF (8 atoms): 101 s on 4 vCPUs (Intel Xeon)."]}